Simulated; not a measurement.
{"formula": "Rh3Pt7", "space_group": "C2/m", "property": "magnetocrystalline anisotropy and orbital moments", "method": {"name": "r²SCAN with spin–orbit coupling, in the projected form, by second variation, summed by tetrahedra, without the spins' canting", "program": "dft", "known_error": "On 20 ferromagnetic metals in our tests, given their measured structures and orders, it had the measured easy direction for 16 and the anisotropy constant within a factor of two for 10, but another order can reverse its sign. r²SCAN has no unique form for spins that can tilt. On 60 random magnets with small cells, in the DFT code but with smearing, older PAW data and coarser k-meshes, the spin–orbit part in its multicollinear form, which we trust less, differed from the projected form's by a median of 21%, and had the other sign for 6."}, "notes": ["The anisotropy field is 2K/M, the magnetic hardness is √(K/μ₀M²), and the bound on the energy product is for a coercivity as large as that field.", "With so heavy an element, second variation can be a third off a self-consistent result.", "The anisotropy is for 0 K, and includes the dipolar energy. We haven't tested the orbital moments against measurements.", "An element's sites are numbered as they come in the structure.", "The remaining notes are on the crystal's structure and ground state.", "The magnetic orders were compared without spin–orbit coupling, which is strong on Rh, and can change which is lowest.", "r²SCAN can give a metal moments that are too large, or that the real one lacks, and can choose the wrong order."], "structure": {"cell": {"a": 14.11, "b": 3.898, "c": 5.53, "beta": 101.17}, "sites": [["Rh", "2a", 0, 0, 0], ["Rh", "4i", 0.2022, 0, 0.5992], ["Pt", "2c", 0, 0, 0.5], ["Pt", "4i", 0.1997, 0, 0.1007], ["Pt", "4i", 0.3986, 0, 0.6989], ["Pt", "4i", 0.4007, 0, 0.2009]], "relaxed_in": "r²SCAN", "starting_structure": "a calculated one from the Alexandria database"}, "values": {"anisotropy_constant_MJ_per_m3": 1.31, "anisotropy_energy_meV_per_magnetic_atom": 0.41, "easy_axis": "[0.45 0 1]", "direction_is_clear_of_the_k_point_error": true, "anisotropy_field_T": 7.6, "magnetic_hardness_parameter": 2.96, "bound_on_the_energy_product_kJ_per_m3": 37, "spin_magnetisation_T": 0.43, "orbital_moments_μB": {"spins along [0.45 0 1]": {"Rh1": 0.051, "Rh2": 0.05, "Pt1": 0.075, "Pt2": 0.081, "Pt3": 0.08, "Pt4": 0.079}, "spins along b": {"Rh1": 0.04, "Rh2": 0.053, "Pt1": 0.069, "Pt2": 0.079, "Pt3": 0.086, "Pt4": 0.076}}}, "ground_state": {"method": "r²SCAN", "program": "dft", "energy_above_hull_meV_per_atom": 8, "magnetic_order": "ferromagnetic"}, "notes_on_the_results": {"notes": ["Spin–orbit coupling is added to the collinear state by second variation. In r²SCAN the spin moments within atomic spheres are Rh1 0.89, Rh2 0.96, Pt1 0.41, Pt2 0.44, Pt3 0.44, Pt4 0.38 μB. The magnetic atoms are taken to be those of Rh1 and Rh2.", "The easiest direction is [0.45 0 1]. Spins along b cost 0.41 meV per magnetic atom more, and along [−0.32 0 1], the hardest, 0.41. The barrier between the first two is K = 1.31 MJ/m³, to within about 0.20 from the k-points and how they are summed.", "In meV per magnetic atom, the energy along b less that along [0.45 0 1] is made of +0.373 from spin–orbit coupling in second variation with smearing, +0.035 from removing the smearing and −0.001 from the dipolar fields between the atoms (without a sample's shape). Half the change in each element's spin–orbit energy is Rh −0.069, Pt +0.277. That splits what two elements cause together equally between them, and would add up to the first part if second order were exact. Here the shares add up to +0.208, which is far from it, so they are at best a rough guide to which element causes the anisotropy.", "Orbital moments are means over a site's atoms, projected on orthogonalised (Löwdin) atomic orbitals, in second variation, and positive where parallel to the atom's spin.", "The dipolar part is summed over the spin density of the run without spin–orbit coupling. It leaves out each atom's field on itself, taking an atom to be all the points that lie nearest to it.", "In its projected form, r²SCAN sees the spin density only along the direction that is being tested, so a tilt of the spins away from that direction has no exchange field. Symmetry lets the spins cant when they lie along some of these directions. The projected form leaves out the energy of that canting, which can exceed the whole anisotropy, and reverse its sign.", "By the DFT code's own check, second variation's spin–orbit part may be off even in sign, through terms of higher order in the coupling or too coarse a k-mesh.", "The finest k-mesh has 7,776 points. The directions' energies are summed on it by tetrahedra, which have no smearing but converge more slowly with the k-mesh. The density, the spin and orbital moments and the elements' shares have a Gaussian smearing of 0.1 eV. The PAW data and the cutoff, of 627 eV, are the defaults of the DFT code."]}, "run_times": {"this_property": ["r²SCAN single point (10 atoms, 288 k-points, spin-polarised): 48 s on 8 vCPUs (Intel Xeon).", "NumPy and SciPy, dipolar sum over the spin density: 5 s on 8 vCPUs (Intel Xeon).", "r²SCAN single point with force-theorem magnetic anisotropy, continued from the converged state, 2 runs (10 atoms, 288 k-points, spin-polarised): 7.5 min (2,304-point k-mesh for the non-self-consistent bands) and 20 min (7,776-point k-mesh for the non-self-consistent bands) on 8 vCPUs (Intel Xeon).", "Together these used 3.7 vCPU-hours."]}}